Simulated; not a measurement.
{"formula": "Bi2ScO4I", "space_group": "P4/mmm", "property": "spin–orbit splittings at the band edges", "method": {"name": "r²SCAN with spin–orbit coupling", "program": "dft", "known_error": "In our tests on 11 semiconductors with no atom heavier than tellurium, r²SCAN's split-off energies were typically 5% under the measured ones (in Carrier and Wei, arXiv:cond-mat/0403409), while its gaps are usually too narrow, and its spin splittings have had only one test against measurement (Sakano et al., arXiv:1205.3005)."}, "notes": ["The bands, and so the gap, were made self-consistent with spin–orbit coupling, with no atom moved.", "The crystal has an inversion, which with time reversal keeps every level twofold, so no band's spins are split.", "The remaining notes are on the crystal's structure and ground state.", "The gap in r²SCAN is typically 20 to 30% too narrow, by our tests.", "With spin–orbit coupling a gap in r²SCAN is usually too narrow, so it needn't be nearer the real one than the gap without."], "values": {"r²SCAN_gap_without_the_coupling_eV": 1.92, "r²SCAN_gap_with_the_coupling_eV": 1.47, "valence_top_at": "X", "conduction_bottom_at": "Γ", "valence_spin_splitting_meV": 0, "valence_spin_splitting_coefficient_α_eV_Å": 0, "conduction_spin_splitting_meV": 0, "conduction_spin_splitting_coefficient_α_eV_Å": 0}, "structure": {"cell": {"a": 3.813, "c": 9.644}, "sites": [["Bi", "2g", 0, 0, 0.2492], ["Sc", "1c", 0.5, 0.5, 0], ["O", "4i", 0, 0.5, 0.1319], ["I", "1d", 0.5, 0.5, 0.5]], "relaxed_in": "r²SCAN", "starting_structure": "a calculated one from the Open Quantum Materials Database"}, "ground_state": {"method": "r²SCAN", "program": "dft", "energy_above_hull_meV_per_atom": 56, "magnetic_order": "none"}, "notes_on_the_results": {"notes": ["Without the coupling, neither edge is a threefold level that lies clear of the other bands, so no split-off energy is given."]}, "run_times": {"this_property": ["r²SCAN+SOC single point with band energies (8 atoms, 72 k-points, with a search for the band edges over many further k-points): 9 s on 16 vCPUs (Intel Xeon)."]}}